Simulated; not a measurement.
{"formula": "ZrC5H5Br3", "space_group": "P-1", "property": "Seebeck coefficient against doping and temperature", "of": {"carriers": "holes"}, "method": {"name": "Boltzmann equation at a constant relaxation time, on r²SCAN's bands with spin–orbit coupling and without rVV10", "program": "The DFT code and BoltzTraP2 26.3.1", "known_error": "In our only tests with gaps over 1 eV in r²SCAN, on three oxides and TiCoSb, whose gaps reach 2.2 eV, it fell short of all 14 measured coefficients, typically by a third. Our checks add no k-points between the lines that a note describes, so a value can occasionally be off by several times what they show, above all where many bands cross near an edge, as in a supercell."}, "notes": ["Each mass is that of one parabolic band with as many holes and the same conductivity or Seebeck coefficient.", "The values without an axis are for grains of all orientations side by side. In so low a symmetry the axes are the conductivity's principal ones, which are found anew at each doping and temperature.", "While one sign of carrier conducts, the coefficient depends on how the relaxation time changes with energy, and not on its length. The second set of values has scattering in proportion to the density of states, which in doped crystals missed measurements by more, nearly always falling short, and sometimes had the wrong sign.", "The highest power factor is sought among the dopings of 10¹⁷ to 10²¹ per cm³ that give the coefficient the carriers' own sign, and leave the Fermi level within 0.5 eV of the gap.", "Doping only moves the Fermi level in the static crystal's bands, which is crude at 10²¹ per cm³. Phonon drag and polarons are left out, and whether the crystal can be so doped or so heated isn't calculated.", "The remaining notes are on the crystal's structure and ground state.", "The gap in r²SCAN+rVV10 is typically 20 to 30% too narrow, by our tests."], "values": {"net_doping_per_cm3": [1e+18, 1e+19, 1e+20, 1e+21], "seebeck_coefficient_microvolt_per_K": {"300 K": [617, 420, 230, 78], "600 K": [700, 502, 305, 114], "900 K": [738, 539, 341, 144]}, "seebeck_coefficient_with_scattering_by_density_of_states_microvolt_per_K": {"300 K": [549, 351, 160, 23], "600 K": [642, 444, 248, 69], "900 K": [694, 495, 298, 109]}, "seebeck_coefficient_by_axis_microvolt_per_K": {"best conducting": {"300 K": [620, 423, 240, 99], "600 K": [718, 520, 322, 126], "900 K": [746, 548, 349, 147]}, "second": {"300 K": [614, 415, 218, 49], "600 K": [679, 481, 284, 97], "900 K": [727, 528, 331, 142]}, "third": {"300 K": [617, 420, 225, 46], "600 K": [683, 485, 287, 94], "900 K": [726, 528, 330, 139]}}, "conductivity_over_relaxation_time_1e18_per_ohm_m_s": {"300 K": [0.0092, 0.092, 0.87, 5.9], "600 K": [0.0058, 0.058, 0.56, 4.2], "900 K": [0.004, 0.04, 0.39, 3.2]}, "conductivity_over_relaxation_time_by_axis_1e18_per_ohm_m_s": {"best conducting": {"300 K": [0.013, 0.13, 1.2, 10], "600 K": [0.0092, 0.092, 0.9, 7.6], "900 K": [0.0068, 0.068, 0.67, 5.7]}, "second": {"300 K": [0.0094, 0.093, 0.87, 4.5], "600 K": [0.0051, 0.051, 0.48, 3.2], "900 K": [0.0033, 0.033, 0.32, 2.4]}, "third": {"300 K": [0.0053, 0.053, 0.5, 2.8], "600 K": [0.003, 0.03, 0.29, 1.9], "900 K": [0.002, 0.02, 0.19, 1.4]}}, "fermi_level_below_the_valence_band_top_eV": {"300 K": [-0.12, -0.06, 0.0, 0.1], "600 K": [-0.32, -0.2, -0.07, 0.07], "900 K": [-0.53, -0.35, -0.17, 0.03]}, "conductivity_mass_in_electron_masses": {"300 K": [3.1, 3.1, 3.3, 4.8], "600 K": [4.9, 4.9, 5.1, 6.6], "900 K": [7.0, 7.0, 7.2, 8.8]}, "seebeck_mass_in_electron_masses": {"300 K": [2.6, 2.6, 2.7, 2.7], "600 K": [2.5, 2.5, 2.5, 2.1], "900 K": [2.2, 2.2, 2.2, 1.9]}, "highest_power_factor_over_relaxation_time_1e10_W_per_m_K2_s": {"300 K": 5.3, "600 K": 7.2, "900 K": 7.4}, "doping_at_that_power_factor_per_cm3": {"300 K": 3e+20, "600 K": 4e+20, "900 K": 5e+20}, "seebeck_coefficient_at_that_power_factor_microvolt_per_K": {"300 K": 157, "600 K": 186, "900 K": 196}, "gap_of_these_bands_eV": 2.58}, "structure": {"cell": {"a": 6.6, "b": 7.124, "c": 9.042, "alpha": 100.47, "beta": 92.26, "gamma": 102.87}, "sites": [["Zr", "2i", 0.2199, 0.4265, 0.3356], ["C", "2i", 0.0645, 0.8766, 0.7606], ["C", "2i", 0.083, 0.2945, 0.0643], ["C", "2i", 0.0909, 0.7377, 0.8496], ["C", "2i", 0.1262, 0.0724, 0.2092], ["C", "2i", 0.2188, 0.1796, 0.1022], ["H", "2i", 0.1105, 0.3907, 0.9843], ["H", "2i", 0.1719, 0.9346, 0.6843], ["H", "2i", 0.1913, 0.9702, 0.2593], ["H", "2i", 0.2219, 0.6703, 0.8517], ["H", "2i", 0.3673, 0.1755, 0.0572], ["Br", "2i", 0.0425, 0.322, 0.5987], ["Br", "2i", 0.4357, 0.6779, 0.1919], ["Br", "2i", 0.4684, 0.7241, 0.5783]], "relaxed_in": "r²SCAN+rVV10", "starting_structure": "a measured one from the Crystallography Open Database"}, "ground_state": {"method": "r²SCAN+rVV10", "program": "dft", "energy_above_hull_meV_per_atom": 88, "magnetic_order": "none"}, "notes_on_the_results": {"notes": ["The bands have a gap of 2.58 eV, against a gap of 2.59 eV without spin–orbit coupling.", "Within 0.3 eV of their top, the valence bands have maxima at the zone-boundary point k = (0, 0.5, −0.5) (one valley) and at Γ (one valley, 0.26 eV lower). Here k is in the reciprocal axes of the conventional cell. Valleys with a barrier of under 15 meV between them count as one. Where two bands cross, the interpolation can make the crossing look like a valley.", "The sums count the calculated bands' states within 1.2 eV of the band edges, with BoltzTraP2's limit on the Fermi function's argument (fd._FD_XMAX) set to 60. For the second set, our script finds the mean squared velocity at each energy in bins of 0.005 meV, on up to eight randomly shifted k-meshes.", "BoltzTraP2 interpolated the bands from 587 k-points that symmetry leaves distinct, and misses further points near the edges by about 1 meV. The crystal's lattice planes lie up to 8.9 Å apart, so each k-point near a band edge was put on a line of 16 across the zone, at right angles to those planes. As a check, the sums were repeated with lines of half as many, and with a Fourier series that is smoother from one line to the next, each time with other random shifts. That changes the given tables of Seebeck coefficients and conductivities by 1% or less, with a coefficient's size taken as at least 86 μV/K and at most 500."]}, "run_times": {"this_property": ["r²SCAN single point, 2 runs (28 atoms): 5 s (30 k-points) and 12 s (100 k-points) on 16 vCPUs (AMD EPYC).", "r²SCAN single point with band energies, 3 runs (28 atoms, 30 k-points): from 7 s (bands at 15 k-points) to 14 s (bands at 114 k-points) on 16 vCPUs (AMD EPYC), summing to 30 s.", "r²SCAN+SOC single point with band energies, 2 runs (28 atoms, 30 k-points): 32 s (bands at 51 k-points) and 35 s (bands at 61 k-points) on 16 vCPUs (AMD EPYC).", "r²SCAN+SOC single point with band energies, 3 runs (28 atoms, 30 k-points): from 1.9 min to 5.0 min (both of those: bands at 174 k-points) on 16 vCPUs (Intel Xeon), summing to 9.2 min.", "BoltzTraP2, band interpolation and Boltzmann transport, 3 runs (28 atoms, 11 bands): from 11 s (295 irreducible k-points) to 14 s (587 irreducible k-points) on 4 vCPUs (Intel Xeon), summing to 38 s.", "BoltzTraP2, band interpolation and search for valleys (28 atoms, 11 bands, 72 irreducible k-points): 2 s on 4 vCPUs (Intel Xeon).", "Together these used 3.0 vCPU-hours."]}}